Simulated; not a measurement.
{"formula": "FeSnSbO6", "space_group": "P-31c", "property": "effective masses", "method": {"name": "r²SCAN+U without spin–orbit coupling or phonons, as the bare bands' conductivity masses, averaged over each edge's carriers at 300 K", "program": "The DFT code and BoltzTraP2 26.3.1"}, "notes": ["A carrier's mass is the harmonic mean over directions.", "The distance to the next band is the least at one k-point, among the states within 0.1 eV of the edge.", "The moments are held in their order, which a real crystal may have lost at 300 K. Another order, even of nearly the same energy, can halve or double a heavy mass.", "Values are capped at 50 mₑ. A heavier mass is only rough, and the interpolation's noise can make it far too light.", "These masses can depend strongly on the U, and with the same U two codes differed by a quarter in one of our tests. Real carriers in such a crystal may hop as small polarons, which are left out.", "The remaining notes are on the crystal's structure and ground state.", "In our tests on oxides, the gap in r²SCAN with a U missed measured ones by 0.5 eV on average, and was about as often too wide as too narrow.", "r²SCAN+U can choose the wrong magnetic order, or give one to a crystal that really has none."], "caution": "Some of these results are doubtful; see the notes after them.", "structure": {"cell": {"a": 5.193, "c": 8.752}, "sites": [["Fe", "2b", 0, 0, 0], ["Sn", "2c", "1/3", "2/3", 0.25], ["Sb", "2d", "2/3", "1/3", 0.25], ["O", "12i", 0.0108, 0.3428, 0.6274]], "relaxed_in": "r²SCAN+U (U = 2.5 eV on Fe)", "starting_structure": "a calculated one from the Alexandria database"}, "values": {"electron_mass_mₑ": 8.0, "electron_masses_by_direction_mₑ": {"in the ab plane": 5.6, "along c": "over 50"}, "electron_density_of_states_mass_mₑ": 16, "effective_density_of_conduction_states_at_300_K_per_cm3": 1.6e+21, "conduction_bottom_at": "L", "distance_to_the_next_conduction_band_of_its_spin_eV": 0.02, "hole_mass_mₑ": 2.9, "hole_masses_by_direction_mₑ": {"in the ab plane": 4.5, "along c": 1.7}, "hole_density_of_states_mass_mₑ": 6.4, "effective_density_of_valence_states_at_300_K_per_cm3": 4e+20, "valence_top_at": "L", "distance_to_the_next_valence_band_of_its_spin_eV": 0.01}, "ground_state": {"method": "r²SCAN+U", "program": "dft", "energy_above_hull_meV_per_atom": 122, "magnetic_order": "antiferromagnetic"}, "notes_on_the_results": {"notes": ["Electrons, whose edge lies at L: 5.58 mₑ in the ab plane and 54 along c, with a harmonic mean of 7.96. Their density-of-states mass, with all bands and valleys, is 15.9 mₑ. At the edge's own wavevector, the next band of its spin lies 0.13 eV higher. Among the states within 0.1 eV of the edge, that vertical distance falls to about 0.02 eV.", "The remaining notes are on the crystal's structure and ground state.", "The crystal lies 122 meV per atom above another structure of this formula, one built by analogy with a form of CrSnSbO₆, in space group P4_2nm."], "on_the_method": {"known_error": "We have no test on magnets or on bands as narrow as its electrons', whose masses depend strongly on the functional and the U, and whose real carriers often hop as small polarons."}}, "run_times": {"this_property": ["r²SCAN+U single point with band energies, 5 runs (18 atoms, 245 k-points, spin-polarised): from 17 s (bands at 56 k-points) to 33 s (bands at 320 k-points) on 16 vCPUs, summing to 2.0 min.", "BoltzTraP2, band interpolation and Boltzmann transport (18 atoms, 16 bands, 579 irreducible k-points): 15 s on 4 vCPUs (AMD EPYC).", "Together these used 33 vCPU-minutes."]}}